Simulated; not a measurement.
{"formula": "Cs2CuAmBr6", "space_group": "Fm-3m", "property": "relaxed structure and formation energy", "method": {"name": "r²SCAN+rVV10", "program": "dft", "known_error": "On compounds of Pa to Cm in our tests, with or without rVV10, it missed over 50 measured formation enthalpies by 0.07 to 0.08 eV per atom and 147 volumes by 2.2% on average."}, "notes": ["DFT took every step of the relaxation. No distortion of lower symmetry was looked for, except any that an order of spins or orbitals brings, so the crystal may be unstable against one.", "The values with spin–orbit coupling rest on a further run, with no atom moved and the spins started along c. All the others leave it out. With Pa to Cm we haven't tested the coupling's effect on the formation energy against measurement, and it can differ much between functionals and between programs.", "The hull is built from a list of measured and predicted phases of these elements, in the same method. Most of those were relaxed by a learned potential and then loosely by DFT, which in a few left the potential's cell as it was.", "In our tests the cohesive energies of 22 transition metals missed by 0.4 eV per atom on average, and a compound carries its elements' errors in proportion.", "In our tests the cohesive energies of Th to Cm missed by up to 1 eV per atom.", "The density takes Am's mass number as 243.", "The states at the Fermi level are averaged over about 0.1 eV.", "Our list of phases has no other structure of this formula, so none was compared.", "Nearly all the compounds of Am from which the hull is built are copies of like elements' compounds, so a missing competing phase is likelier than usual.", "r²SCAN binds monovalent Cu in halides too weakly against divalent Cu and the metal, by 0.3 to 0.5 eV for each Cu atom in our tests against measurement. So it makes the real CuCl, CuBr and CuI unstable, and halides with less Cu too stable.", "A partly filled 5f shell has several states in r²SCAN, and a calculation can end in one that is up to 0.1 eV per atom above the lowest, with another gap and another ranking of the magnetic orders. In our tests against measurement, r²SCAN bound trivalent americium too weakly, by about 0.8 eV for each Am atom, and tetravalent by 0.4. So it can make americium divalent where it really isn't.", "The moments on americium are the spins alone, without the orbital moment. In trivalent americium, the usual kind, the orbital moment cancels the spin, so americium may really have no moment.", "Americium has no stable isotope, so this crystal is radioactive.", "r²SCAN puts the filled 5f levels of americium too high and the empty ones too low, which can close a gap, and then makes its magnetic order unreliable.", "Without a U, r²SCAN+rVV10 can turn an insulating oxide or halide with moments into a metal.", "r²SCAN+rVV10 can give a metal moments that are too large, or that the real one lacks, and can choose the wrong order."], "caution": "Some of these results are doubtful; see the notes after them.", "structure": {"cell": {"a": 10.976}, "sites": [["Cs", "8c", 0.25, 0.25, 0.25], ["Cu", "4a", 0, 0, 0], ["Am", "4b", 0.5, 0.5, 0.5], ["Br", "24e", 0.2392, 0, 0]], "relaxed_in": "r²SCAN+rVV10", "before_relaxation": {"source": "a guess, made by putting other elements into another crystal's structure, with its cell estimated from like compounds, by learned potentials and a fit to DFT's volumes", "space_group": "Fm-3m", "cell": {"a": 11.083}, "sites": [["Cs", "8c", 0.25, 0.25, 0.25], ["Cu", "4a", 0, 0, 0], ["Am", "4b", 0.5, 0.5, 0.5], ["Br", "24e", 0.2422, 0, 0]]}}, "values": {"formation_energy_eV_per_atom": -1.659, "energy_above_hull_meV_per_atom": 16, "cohesive_energy_eV_per_atom": 3.38, "band_gap_eV": 0.0, "states_at_fermi_level_per_eV_per_atom": 0.4, "unenhanced_sommerfeld_coefficient_mJ_per_K2_per_mol_of_atoms": 0.95, "density_g_per_cm3": 5.28, "volume_Å3_per_atom": 33.06, "magnetic_order": "ferromagnetic", "kind_of_order_is_decided_in_this_method": true, "net_moment_μB_per_formula_unit": 6.0, "formation_energy_with_spin_orbit_eV_per_atom": -1.663, "band_gap_with_spin_orbit_eV": 0.0, "states_at_fermi_level_with_spin_orbit_per_eV_per_atom": 0.4, "dimensions_of_bonding": 3, "is_polar": false, "nearest_neighbours_Å": {"Cu–Br": 2.62, "Am–Br": 2.86, "Cs–Br": 3.88}, "neighbours": {"Cs": "12 Br at 3.88 Å [CsBr₁₂ cuboctahedron]", "Cu": "6 Br at 2.62 Å [CuBr₆ octahedron]", "Am": "6 Br at 2.86 Å [AmBr₆ octahedron]", "Br": "1 Cu at 2.62 Å, 1 Am at 2.86 Å and 4 Cs at 3.88 Å"}, "lowest_mixture_of_other_formulas": [{"formula": "Cs2AmBr5", "space_group": "Pnma", "share_of_atoms": 0.8, "formation_energy_eV_per_atom": -2.006, "structure_is_by_analogy": true}, {"formula": "Cu3Br4", "space_group": "P-43m", "share_of_atoms": 0.175, "formation_energy_eV_per_atom": -0.405, "structure_is_from": "OQMD"}, {"formula": "Cu", "share_of_atoms": 0.025}], "energy_above_that_mixture_meV_per_atom": 16}, "notes_on_the_results": {"notes": ["Through its 6 Br, Cu shares corners with 6 Am. Through its 6 Br, Am shares corners with 6 Cu. That count leaves out Cs.", "The formation energy is relative to bcc Cs, fcc Cu, double hcp Am (antiferromagnetic in r²SCAN+rVV10, unlike the real metal) and solid Br₂.", "The relaxed crystal is itself among the listed phases, one built by analogy with a form of Cs₂NdCuBr₆.", "A distortion to a lower symmetry strains the crystal by up to 0.7% and shifts atoms by up to 0.02 Å, which is averaged out in the structure that is given."]}, "run_times": {"relaxation_and_ground_state": ["r²SCAN+rVV10 single point, 12 runs (10 atoms, spin-polarised): from 16 s (5×5×5 k-mesh, light settings) to 78 s (256 k-points, light settings) on 4 vCPUs, summing to 7.9 min.", "r²SCAN+rVV10 single point, 11 runs (spin-polarised): from 10 s (10 atoms, 128 k-points, light settings) to 5.5 min (20 atoms, 196 k-points) on 16 vCPUs, summing to 13 min.", "r²SCAN+rVV10 relaxation, 8 runs (spin-polarised): from 28 s (10 atoms, 5×5×5 k-mesh, 5 steps) to 5.7 min (20 atoms, 64 k-points, 5 steps) on 16 vCPUs, summing to 22 min.", "r²SCAN+rVV10 single point with band energies, 3 runs (10 atoms, 7×7×7 k-mesh, spin-polarised): from 25 s (bands at 49 k-points) to 81 s (bands at 26 k-points) on 16 vCPUs, summing to 2.9 min.", "r²SCAN+rVV10 single point with density of states (10 atoms, 4×4×4 k-mesh, 8×8×8 k-mesh for the density of states, spin-polarised): 19 s on 16 vCPUs (AMD EPYC).", "r²SCAN+rVV10+SOC single point with density of states (10 atoms, 4×4×4 k-mesh, 8×8×8 k-mesh for the density of states): 5.5 min on 16 vCPUs (Intel Xeon).", "Together these used 12 vCPU-hours."]}}